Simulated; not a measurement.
{"material": "amorphous SiO₂/largely crystalline HfO₂ with an oxide layer of 75% Sc and 25% Mo", "family": "dipole layers between amorphous silica and largely crystalline hafnia", "design": {"dopant": "Sc", "codopant": "Mo", "share": 25}, "added_cations_1e14_per_cm2": {"Mo": 1.81, "Sc": 5.44}, "method": "Learned potentials made this structure. NEP89 quenched the two films, and PET-MAD relaxed them, and then, with every mass set to 25 u, melted the middle of the stack at 5000 K, held it at 3200 K for 4.5 ps, cooled it to 1400 K in 9 ps and then to 100 K, and relaxed it. r²SCAN at 500 eV (PAW, Γ point, dipole correction) then relaxed it for up to 12 steps, towards 0.12 eV/Å. Atoms tagged 0 stayed where the potentials put them, and those tagged 2 moved as one body. The undoped stacks' and crystalline oxides' values were calculated beforehand in the DFT code, with the same PAW files. A threshold shift is the vacuum step of a blank, which is the same stack with a layer of HfO₂, less this stack's.", "check_against_measurements": "This method missed its check: for six elements, differences between mean shifts were 0.32 V off, where 0.25 was allowed and predicting no change gives 0.44. That supports a large change's direction, and not its size. The other quantities are unchecked. No measured shift was compared for Mo. Measured with Sc alone, in other stacks: −0.05 V for a whole film of its oxide, with fixed charge taken out (Adachi et al., ECS Transactions 11(4), 157, 2007).", "limits": "There is no silicon channel, gate metal or fixed charge, and the layer was put at the interface by hand. The potentials have no explicit long-range electrostatics. PET-MAD's energies favour large dipoles more than r²SCAN's do, so it probably exaggerates differences between layers. The slab's free faces can set its gap. The melt's height is fixed by an assumed volume for each oxide, which the added thickness mostly repeats.", "note": "This is one small glass. Its step scatters from glass to glass by 0.6 to 1.2 V, depending on the layer, so only the mean of many is a prediction. A state's shares are as the DFT code divides it among the atoms, and another division would give other shares.", "zero_of_the_shifts": "The blank only adds HfO₂ to HfO₂, which should shift nothing, yet its vacuum step lies 0.26 ± 0.05 V from that of the stack with no layer, for an unknown cause. So the zero of these shifts is unsure by about that much, and those from the blank were mostly more negative than the measured ones. This layer's mean shift is negative from the blank and positive from the stack with no layer, so the calculation doesn't show which way it moves a threshold.", "threshold_shift_of_all_cells_V": {"mean": -0.052, "standard_error": 0.078, "cells": 125, "mean_from_the_stack_with_no_layer": 0.204}, "r2SCAN": {"vacuum_step_hafnia_less_silica_eV": -1.766, "slab_gap_eV": 2.541, "highest_filled_state_shares": {"O": 0.92, "Si": 0.01, "Hf": 0.01, "Sc": 0.05, "Mo": 0.01}, "lowest_empty_state_shares": {"O": 0.37, "Si": 0.0, "Hf": 0.01, "Sc": 0.04, "Mo": 0.58}, "threshold_shift_V": 0.121, "largest_force_left_eV_per_angstrom": 0.514, "dopants": {"Mo": {"effective_coordination_number": 3.97, "oxygen_bond_angstrom": 1.777, "share_of_its_oxygens_on_Si": 0.0, "share_of_its_oxygens_on_Hf": 0.44}, "Sc": {"effective_coordination_number": 5.02, "oxygen_bond_angstrom": 2.09, "share_of_its_oxygens_on_Si": 0.42, "share_of_its_oxygens_on_Hf": 0.54}}, "Si_O_Si_bridges": 43, "oxygens_on_one_Si": 10, "O_O_bonds": 0}, "structure_from_the_learned_potentials": {"cell_angstrom": [10.5, 10.5, 29.0], "elements": "O Si Si O O Si Si O O Si O O Si O O O O O Si O O O O O O O O O Si O O Si O O O Si Si O O O Si O O O Si O O Si O O Si Si Si O Si O O O O Si O O Si Si Si O Si Si O O O O O O Hf O Hf Hf O O O O Hf Hf O Hf O O O O O O Hf Hf O O Hf Hf O O Hf O O Hf Hf O O O O Hf Hf O O Hf O O Hf O O O O O Hf O O Hf O Hf O Hf O O O O Hf O O O Hf O O O O Hf O Sc Mo O O Sc O O Sc Sc O O O O O Sc O Mo O Sc O O O", "tags": "01110100000101101000111101010101000000001111011110100011100101011101100111221122212122111222121122112212222111121121112212121211122222121122112111111111111111111111111", "positions_angstrom": [[0.079, 10.281, 7.585], [9.098, 2.026, 10.91], [7.316, 5.88, 10.387], [0.981, 3.947, 9.757], [1.404, 2.57, 7.382], [6.854, 3.291, 9.051], [5.028, 10.358, 6.95], [2.867, 2.865, 5.271], [10.083, 4.404, 7.605], [9.795, 4.608, 5.994], [2.537, 8.238, 8.354], [8.252, 2.849, 9.768], [1.362, 2.436, 5.76], [8.591, 8.38, 11.632], [4.321, 0.538, 10.852], [9.0, 10.304, 5.426], [6.859, 7.367, 9.944], [5.268, 10.115, 8.529], [1.043, 3.939, 8.181], [8.203, 4.44, 5.642], [8.522, 9.224, 9.079], [4.168, 6.605, 11.998], [1.786, 4.2, 12.42], [10.429, 6.664, 12.622], [4.459, 1.349, 6.646], [5.23, 0.23, 16.561], [0.972, 0.906, 5.37], [4.248, 8.4, 10.253], [0.024, 10.211, 5.948], [4.81, 5.012, 13.864], [4.045, 9.175, 6.417], [4.445, 2.159, 10.989], [6.815, 3.069, 7.426], [0.403, 8.743, 5.427], [2.076, 5.134, 7.787], [9.358, 0.05, 8.638], [3.682, 5.298, 8.008], [0.218, 3.483, 5.233], [10.279, 6.094, 5.544], [7.656, 1.917, 5.307], [3.694, 6.881, 10.474], [7.758, 7.401, 16.351], [8.928, 5.972, 10.635], [2.85, 2.537, 10.737], [0.621, 7.326, 6.167], [4.174, 5.605, 9.541], [6.501, 5.409, 11.748], [5.031, 9.809, 10.102], [6.508, 9.772, 10.776], [2.228, 7.192, 5.956], [9.74, 7.257, 11.313], [4.264, 2.882, 6.118], [7.805, 0.562, 6.172], [8.265, 0.832, 7.717], [6.522, 1.242, 16.33], [5.548, 2.662, 9.846], [6.894, 4.9, 9.2], [6.435, 10.212, 6.167], [4.238, 3.925, 7.375], [5.471, 6.112, 12.824], [4.31, 6.599, 7.255], [0.13, 8.069, 10.201], [3.308, 7.849, 6.965], [1.458, 3.263, 11.136], [1.206, 7.586, 9.087], [9.75, 0.816, 9.998], [7.058, 3.302, 5.855], [7.651, 8.736, 10.348], [2.091, 6.742, 10.219], [5.545, 3.432, 5.238], [0.199, 7.421, 7.751], [10.49, 2.646, 11.601], [9.809, 7.19, 20.073], [4.488, 3.753, 20.06], [4.236, 3.721, 22.241], [0.354, 3.724, 23.716], [6.059, 9.006, 19.793], [3.503, 7.234, 18.367], [5.651, 5.476, 21.758], [3.122, 5.471, 21.953], [2.796, 0.22, 23.764], [7.091, 7.206, 19.932], [6.899, 1.97, 23.342], [0.684, 5.544, 19.641], [8.373, 5.471, 21.953], [6.9, 8.969, 23.342], [7.727, 0.126, 16.435], [2.317, 8.84, 18.193], [6.55, 2.052, 14.958], [8.045, 7.219, 23.765], [5.605, 3.724, 23.713], [5.648, 1.974, 21.756], [3.302, 3.777, 18.169], [1.651, 8.968, 23.343], [1.802, 0.485, 19.282], [9.763, 3.827, 20.03], [1.65, 5.47, 23.344], [4.237, 7.221, 22.242], [6.879, 4.796, 15.792], [4.831, 8.89, 18.209], [1.65, 1.97, 23.341], [0.354, 0.224, 23.715], [8.504, 4.411, 13.49], [9.487, 3.721, 22.241], [9.486, 7.222, 22.242], [0.354, 7.225, 23.718], [0.4, 1.975, 21.758], [4.599, 7.296, 16.4], [9.879, 0.204, 20.122], [8.518, 7.208, 18.328], [6.063, 5.401, 19.72], [3.123, 8.97, 21.953], [1.792, 3.759, 19.601], [5.078, 5.4, 15.926], [8.046, 0.22, 23.764], [1.883, 7.125, 19.834], [8.609, 0.11, 18.312], [4.838, 2.746, 12.459], [2.795, 7.218, 23.766], [3.122, 1.972, 21.952], [10.218, 5.89, 17.828], [8.372, 8.971, 21.953], [3.537, 0.011, 18.087], [2.796, 3.72, 23.767], [4.568, 7.163, 20.086], [9.486, 0.222, 22.24], [4.544, 0.154, 20.068], [5.711, 1.97, 19.622], [7.0, 3.541, 19.948], [4.235, 0.222, 22.24], [5.604, 0.225, 23.714], [0.401, 5.475, 21.759], [8.372, 1.972, 21.952], [5.604, 7.224, 23.717], [0.785, 9.014, 19.59], [0.4, 8.974, 21.757], [2.206, 5.626, 17.684], [7.347, 8.913, 18.224], [6.901, 5.47, 23.343], [5.651, 8.974, 21.758], [3.818, 3.858, 16.083], [4.124, 1.966, 18.27], [8.046, 3.72, 23.766], [0.537, 2.047, 19.598], [9.879, 5.676, 15.278], [10.448, 4.875, 13.382], [0.933, 6.011, 16.19], [1.27, 7.622, 15.905], [9.889, 9.001, 18.153], [6.2, 8.751, 16.513], [2.421, 0.18, 16.349], [8.074, 1.804, 12.118], [7.028, 2.97, 13.3], [3.269, 3.706, 13.839], [1.548, 2.717, 17.297], [9.568, 1.923, 18.206], [4.765, 5.336, 18.098], [1.785, 5.053, 14.901], [2.113, 2.144, 14.314], [8.319, 3.558, 18.492], [7.1, 0.359, 19.72], [1.449, 1.576, 15.865], [7.613, 5.394, 18.344], [7.914, 6.069, 14.799], [6.309, 7.009, 13.862], [6.788, 2.171, 17.716], [10.345, 1.12, 15.596]]}, "structure_after_r2SCAN": {"cell_angstrom": [10.5, 10.5, 29.0], "elements": "O Si Si O O Si Si O O Si O O Si O O O O O Si O O O O O O O O O Si O O Si O O O Si Si O O O Si O O O Si O O Si O O Si Si Si O Si O O O O Si O O Si Si Si O Si Si O O O O O O Hf O Hf Hf O O O O Hf Hf O Hf O O O O O O Hf Hf O O Hf Hf O O Hf O O Hf Hf O O O O Hf Hf O O Hf O O Hf O O O O O Hf O O Hf O Hf O Hf O O O O Hf O O O Hf O O O O Hf O Sc Mo O O Sc O O Sc Sc O O O O O Sc O Mo O Sc O O O", "tags": "01110100000101101000111101010101000000001111011110100011100101011101100111221122212122111222121122112212222111121121112212121211122222121122112111111111111111111111111", "positions_angstrom": [[0.079, 10.281, 7.585], [9.203, 1.957, 10.888], [7.315, 5.85, 10.395], [0.997, 3.891, 9.746], [1.404, 2.57, 7.382], [6.906, 3.198, 9.054], [5.028, 10.358, 6.95], [2.867, 2.865, 5.271], [10.083, 4.404, 7.605], [9.795, 4.608, 5.994], [2.537, 8.238, 8.354], [8.314, 2.802, 9.782], [1.362, 2.436, 5.76], [8.578, 8.242, 11.628], [4.32, 0.384, 10.875], [9.0, 10.304, 5.426], [6.89, 7.312, 9.85], [5.268, 10.115, 8.529], [1.043, 3.939, 8.181], [8.203, 4.44, 5.642], [8.544, 9.235, 9.116], [4.115, 6.599, 11.996], [2.032, 4.051, 12.232], [10.34, 6.45, 12.59], [4.459, 1.349, 6.646], [5.538, -0.508, 16.237], [0.972, 0.906, 5.37], [4.274, 8.299, 10.184], [0.024, 10.211, 5.948], [4.714, 4.942, 13.793], [4.045, 9.175, 6.417], [4.51, 1.992, 10.873], [6.815, 3.069, 7.426], [0.403, 8.743, 5.427], [2.076, 5.134, 7.787], [9.358, 0.05, 8.638], [3.682, 5.298, 8.008], [0.218, 3.483, 5.233], [10.279, 6.094, 5.544], [7.656, 1.917, 5.307], [3.673, 6.82, 10.46], [7.812, 6.621, 15.925], [8.938, 5.916, 10.518], [2.946, 2.384, 10.504], [0.621, 7.326, 6.167], [4.169, 5.546, 9.548], [6.581, 5.558, 11.87], [5.048, 9.703, 10.075], [6.506, 9.665, 10.78], [2.228, 7.192, 5.956], [9.752, 7.147, 11.276], [4.264, 2.882, 6.118], [7.805, 0.562, 6.172], [8.265, 0.832, 7.717], [6.741, 0.593, 15.969], [5.625, 2.446, 9.757], [6.809, 4.783, 9.33], [6.435, 10.212, 6.167], [4.238, 3.925, 7.375], [5.375, 6.127, 12.873], [4.31, 6.599, 7.255], [0.145, 8.028, 10.219], [3.308, 7.849, 6.965], [1.601, 3.11, 11.005], [1.208, 7.573, 9.075], [9.888, 0.822, 9.931], [7.058, 3.302, 5.855], [7.668, 8.663, 10.341], [2.078, 6.689, 10.18], [5.545, 3.432, 5.238], [0.199, 7.421, 7.751], [10.628, 2.565, 11.582], [9.962, 6.434, 19.651], [4.684, 3.018, 19.671], [4.468, 2.994, 21.826], [0.586, 2.997, 23.3], [6.251, 8.322, 19.327], [3.621, 6.526, 18.01], [5.883, 4.749, 21.343], [3.354, 4.744, 21.538], [3.028, -0.507, 23.348], [7.266, 6.476, 19.458], [7.132, 1.243, 22.926], [0.845, 4.821, 19.25], [8.605, 4.744, 21.538], [7.132, 8.243, 22.926], [8.059, -0.36, 16.018], [2.477, 8.16, 17.769], [6.61, 1.458, 14.643], [8.277, 6.492, 23.35], [5.837, 2.997, 23.298], [5.881, 1.247, 21.34], [3.436, 3.044, 17.832], [1.883, 8.242, 22.927], [1.994, -0.224, 18.863], [9.951, 3.121, 19.639], [1.882, 4.743, 22.928], [4.469, 6.494, 21.827], [7.039, 4.183, 14.765], [4.966, 8.156, 17.808], [1.882, 1.243, 22.926], [0.587, -0.503, 23.299], [8.708, 4.09, 12.916], [9.72, 2.994, 21.826], [9.719, 6.496, 21.826], [0.586, 6.498, 23.302], [0.632, 1.248, 21.342], [4.71, 6.511, 16.102], [10.088, -0.536, 19.692], [8.606, 6.471, 17.884], [6.209, 4.676, 19.316], [3.355, 8.243, 21.538], [1.97, 3.015, 19.253], [5.431, 4.684, 15.756], [8.278, -0.507, 23.348], [2.029, 6.448, 19.45], [8.826, -0.641, 17.849], [4.925, 2.603, 12.324], [3.027, 6.491, 23.35], [3.354, 1.246, 21.537], [10.224, 4.998, 17.489], [8.604, 8.245, 21.538], [3.736, -0.697, 17.671], [3.028, 2.993, 23.351], [4.746, 6.444, 19.694], [9.718, -0.505, 21.825], [4.77, -0.553, 19.644], [5.934, 1.274, 19.2], [7.216, 2.87, 19.563], [4.468, -0.505, 21.825], [5.836, -0.502, 23.299], [0.633, 4.748, 21.343], [8.604, 1.245, 21.536], [5.836, 6.497, 23.301], [0.956, 8.299, 19.166], [0.633, 8.247, 21.342], [2.258, 4.899, 17.394], [7.506, 8.22, 17.724], [7.133, 4.743, 22.927], [5.883, 8.247, 21.343], [4.058, 3.246, 15.715], [4.311, 1.266, 17.872], [8.278, 2.993, 23.35], [0.715, 1.315, 19.183], [9.889, 5.14, 14.948], [10.598, 4.504, 13.052], [0.932, 5.318, 15.916], [1.342, 6.926, 15.689], [10.056, 8.208, 17.729], [6.23, 7.94, 15.92], [2.849, -0.432, 15.82], [8.218, 1.514, 12.043], [7.124, 2.676, 13.214], [3.423, 3.352, 13.664], [1.74, 1.968, 16.918], [9.722, 1.231, 17.83], [4.831, 4.616, 17.794], [1.803, 4.339, 14.701], [2.228, 1.684, 13.92], [8.537, 2.906, 18.098], [7.309, -0.341, 19.248], [1.728, 0.884, 15.43], [7.551, 4.649, 17.727], [8.075, 5.728, 14.102], [6.243, 7.059, 13.874], [6.932, 1.592, 17.322], [10.682, 0.255, 15.268]]}, "run_times": ["melt and quench of 2 cells with the learned potential PET-MAD, 64 runs (167 atoms): 2,486 to 5,265 s each on 4 vCPUs (AMD EPYC, Intel Xeon).", "r²SCAN relaxation, 127 runs (167 atoms): 100 to 968 s each on 16 vCPUs (AMD EPYC, Intel Xeon).", "HSE06 single point, 4 runs (167 atoms): 435 to 449 s each on 16 vCPUs (AMD EPYC)."]}